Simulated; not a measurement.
{"material": "amorphous SiO₂/largely crystalline HfO₂ with an oxide layer of 50% Ba and 50% Ga", "family": "dipole layers between amorphous silica and largely crystalline hafnia", "design": {"dopant": "Ga", "codopant": "Ba", "share": 50}, "added_cations_1e14_per_cm2": {"Ba": 3.63, "Ga": 3.63}, "method": "Learned potentials made this structure. NEP89 quenched the two films, and PET-MAD relaxed them, and then, with every mass set to 25 u, melted the middle of the stack at 5000 K, held it at 3200 K for 4.5 ps, cooled it to 1400 K in 9 ps and then to 100 K, and relaxed it. r²SCAN at 500 eV (PAW, Γ point, dipole correction) then relaxed it for up to 12 steps, towards 0.12 eV/Å. Atoms tagged 0 stayed where the potentials put them, and those tagged 2 moved as one body. The undoped stacks' and crystalline oxides' values were calculated beforehand in the DFT code, with the same PAW files. A threshold shift is the vacuum step of a blank, which is the same stack with a layer of HfO₂, less this stack's.", "check_against_measurements": "This method missed its check: for six elements, differences between mean shifts were 0.32 V off, where 0.25 was allowed and predicting no change gives 0.44. That supports a large change's direction, and not its size. The other quantities are unchecked. No measured shift was compared for Ba. No measured shift was compared for Ga.", "limits": "There is no silicon channel, gate metal or fixed charge, and the layer was put at the interface by hand. The potentials have no explicit long-range electrostatics. PET-MAD's energies favour large dipoles more than r²SCAN's do, so it probably exaggerates differences between layers. The slab's free faces can set its gap. The melt's height is fixed by an assumed volume for each oxide, which the added thickness mostly repeats.", "note": "This is one small glass. Its step scatters from glass to glass by 0.6 to 1.2 V, depending on the layer, so only the mean of many is a prediction. A state's shares are as the DFT code divides it among the atoms, and another division would give other shares.", "zero_of_the_shifts": "The blank only adds HfO₂ to HfO₂, which should shift nothing, yet its vacuum step lies 0.26 ± 0.05 V from that of the stack with no layer, for an unknown cause. So the zero of these shifts is unsure by about that much, and those from the blank were mostly more negative than the measured ones.", "threshold_shift_of_all_cells_V": {"mean": -0.695, "standard_error": 0.082, "cells": 128, "mean_from_the_stack_with_no_layer": -0.43}, "r2SCAN": {"vacuum_step_hafnia_less_silica_eV": -0.737, "slab_gap_eV": 3.799, "highest_filled_state_shares": {"O": 0.94, "Si": 0.06, "Hf": 0.0, "Ga": 0.0, "Ba": 0.0}, "lowest_empty_state_shares": {"O": 0.39, "Si": 0.0, "Hf": 0.6, "Ga": 0.0, "Ba": 0.0}, "threshold_shift_V": -0.938, "largest_force_left_eV_per_angstrom": 0.099, "dopants": {"Ba": {"effective_coordination_number": 6.22, "oxygen_bond_angstrom": 2.773, "share_of_its_oxygens_on_Si": 0.48, "share_of_its_oxygens_on_Hf": 0.48}, "Ga": {"effective_coordination_number": 4.15, "oxygen_bond_angstrom": 1.871, "share_of_its_oxygens_on_Si": 0.36, "share_of_its_oxygens_on_Hf": 0.57}}, "Si_O_Si_bridges": 44, "oxygens_on_one_Si": 8, "O_O_bonds": 0}, "structure_from_the_learned_potentials": {"cell_angstrom": [10.5, 10.5, 29.0], "elements": "O O O Si O O O Si Si Si O O O O Si O O O O O O O O O O Si Si O O O Si Si O Si O O Si O O O Si Si Si O Si O O Si O O O O O O O O Si O Si O O Si Si O Si O Si Si O Si O O O Hf O O Hf O O Hf O O O Hf O O Hf Hf Hf O O Hf Hf O O O Hf Hf O O O O O O O Hf O Hf Hf Hf O O O O O O O Hf O O Hf O O Hf O Hf O O O Hf Hf O Hf O O O O O O O O Hf Hf O O O Ga Ga O O O Ba Ba O Ba O Ga Ba Ga O O O", "tags": "100111011010110110000010100110101110001000001010011100100010110000110111221221111112122221112211212222122111121212221111221121111111212112222121111111111111111111", "positions_angstrom": [[8.083, 0.772, 14.177], [8.244, 7.063, 5.072], [1.873, 1.411, 6.892], [1.209, 3.117, 14.597], [7.517, 6.549, 18.361], [2.251, 6.264, 10.094], [1.326, 9.439, 7.161], [6.513, 6.275, 10.519], [9.532, 2.34, 9.503], [7.905, 9.722, 8.368], [7.161, 10.289, 12.028], [9.821, 8.393, 6.35], [6.51, 7.756, 11.269], [1.002, 2.624, 13.041], [4.308, 3.884, 6.281], [2.053, 0.558, 11.702], [5.757, 3.172, 10.191], [9.495, 9.501, 8.697], [7.973, 9.884, 5.157], [5.726, 4.216, 5.557], [7.394, 2.097, 5.425], [3.8, 10.243, 7.386], [9.81, 0.728, 12.297], [7.485, 3.846, 7.474], [7.484, 6.037, 9.237], [7.238, 3.66, 5.861], [0.405, 1.994, 6.641], [0.358, 2.412, 10.571], [6.928, 5.097, 11.593], [1.698, 5.361, 7.628], [2.515, 7.238, 13.029], [2.68, 9.256, 8.008], [3.361, 4.012, 10.351], [3.017, 9.817, 11.141], [8.457, 1.359, 10.006], [7.784, 0.582, 7.487], [1.443, 4.853, 6.097], [3.001, 4.612, 5.586], [5.278, 3.557, 12.907], [8.394, 4.509, 5.082], [8.338, 4.94, 8.332], [3.43, 1.327, 7.281], [1.965, 6.646, 8.567], [0.536, 7.417, 8.624], [6.268, 9.425, 11.009], [4.382, 4.26, 7.885], [9.182, 4.044, 9.419], [0.031, 8.687, 7.753], [7.431, 8.528, 7.329], [2.506, 9.577, 9.612], [4.676, 9.89, 11.137], [3.417, 6.021, 12.302], [0.649, 3.451, 6.004], [0.347, 5.81, 5.294], [6.786, 9.622, 9.511], [4.195, 2.248, 6.194], [9.213, 5.822, 5.609], [9.158, 5.789, 7.236], [6.351, 3.471, 11.741], [9.852, 1.128, 5.761], [0.944, 6.894, 13.006], [0.683, 1.476, 11.885], [8.248, 0.815, 5.933], [3.086, 7.684, 7.948], [8.273, 8.459, 5.914], [10.147, 2.132, 8.036], [3.562, 5.562, 10.762], [4.403, 3.317, 9.273], [3.798, 1.894, 8.753], [8.175, 0.978, 12.568], [2.744, 8.582, 12.157], [4.944, 6.083, 10.119], [9.223, 1.032, 21.652], [5.299, 9.869, 22.353], [6.221, 7.892, 16.222], [4.025, 2.726, 23.55], [5.498, 6.189, 22.04], [10.167, 10.002, 19.6], [9.606, 7.913, 21.299], [3.311, 3.952, 19.451], [10.318, 3.415, 15.435], [9.678, 5.891, 19.89], [5.029, 0.386, 18.809], [2.919, 7.752, 23.297], [9.848, 7.592, 17.904], [1.131, 4.402, 21.857], [5.392, 2.656, 22.01], [7.852, 0.989, 23.188], [0.461, 6.398, 21.84], [4.873, 2.62, 20.021], [7.406, 3.174, 15.552], [8.459, 0.326, 19.061], [2.678, 4.405, 23.159], [3.48, 9.707, 23.745], [8.978, 3.76, 21.3], [7.25, 6.839, 20.989], [0.06, 2.6, 22.117], [3.149, 0.916, 19.498], [6.098, 8.138, 22.842], [6.947, 5.977, 23.537], [3.885, 4.309, 21.514], [6.413, 4.375, 21.633], [1.665, 1.114, 18.123], [8.813, 9.51, 23.15], [1.224, 8.347, 22.387], [0.605, 5.984, 18.296], [6.45, 4.32, 18.356], [5.498, 9.626, 17.2], [8.284, 4.373, 19.378], [8.074, 7.611, 22.712], [9.546, 8.162, 15.1], [9.221, 2.659, 23.67], [7.772, 2.251, 19.24], [1.548, 2.735, 23.722], [1.649, 6.161, 23.601], [1.203, 0.743, 22.182], [3.996, 10.12, 16.155], [8.495, 7.807, 19.557], [7.609, 2.508, 12.186], [4.358, 5.804, 19.379], [10.31, 9.839, 21.588], [3.952, 7.779, 21.638], [2.621, 9.538, 19.757], [5.879, 2.328, 18.3], [6.236, 0.046, 23.928], [5.585, 6.19, 17.774], [4.944, 8.076, 18.481], [2.15, 2.534, 20.273], [9.682, 4.076, 18.032], [3.208, 7.666, 19.498], [0.577, 2.557, 17.33], [4.376, 5.509, 16.306], [7.985, 4.303, 23.035], [1.715, 1.947, 15.606], [6.516, 0.928, 21.623], [1.682, 6.408, 20.129], [0.806, 6.073, 16.048], [6.746, 2.742, 23.518], [9.377, 6.035, 23.047], [3.902, 0.93, 21.674], [4.104, 6.017, 23.559], [8.264, 7.687, 16.526], [2.778, 1.126, 23.321], [4.014, 2.877, 17.777], [2.254, 7.219, 17.796], [9.428, 1.236, 17.155], [2.635, 5.8, 15.748], [10.371, 6.65, 14.519], [7.824, 5.872, 15.84], [7.836, 9.325, 17.819], [6.504, 0.988, 16.781], [1.433, 9.461, 16.623], [5.755, 6.071, 14.102], [2.311, 4.296, 14.588], [10.449, 4.941, 11.542], [3.068, 7.241, 14.536], [8.684, 4.382, 15.215], [4.423, 2.152, 15.06], [8.076, 1.498, 15.832], [9.371, 5.292, 13.75], [7.674, 9.488, 20.354], [1.737, 4.247, 18.067]]}, "structure_after_r2SCAN": {"cell_angstrom": [10.5, 10.5, 29.0], "elements": "O O O Si O O O Si Si Si O O O O Si O O O O O O O O O O Si Si O O O Si Si O Si O O Si O O O Si Si Si O Si O O Si O O O O O O O O Si O Si O O Si Si O Si O Si Si O Si O O O Hf O O Hf O O Hf O O O Hf O O Hf Hf Hf O O Hf Hf O O O Hf Hf O O O O O O O Hf O Hf Hf Hf O O O O O O O Hf O O Hf O O Hf O Hf O O O Hf Hf O Hf O O O O O O O O Hf Hf O O O Ga Ga O O O Ba Ba O Ba O Ga Ba Ga O O O", "tags": "100111011010110110000010100110101110001000001010011100100010110000110111221221111112122221112211212222122111121212221111221121111111212112222121111111111111111111", "positions_angstrom": [[8.132, 0.787, 14.067], [8.244, 7.063, 5.072], [1.873, 1.411, 6.892], [1.235, 3.211, 14.467], [7.488, 6.576, 18.076], [2.288, 6.258, 10.076], [1.326, 9.439, 7.161], [6.53, 6.288, 10.489], [9.54, 2.339, 9.498], [7.905, 9.722, 8.368], [7.221, 10.274, 11.966], [9.821, 8.393, 6.35], [6.527, 7.769, 11.228], [1.059, 2.715, 12.904], [4.308, 3.884, 6.281], [2.114, 0.604, 11.667], [5.807, 3.174, 10.107], [9.495, 9.501, 8.697], [7.973, 9.884, 5.157], [5.726, 4.216, 5.557], [7.394, 2.097, 5.425], [3.8, 10.243, 7.386], [9.878, 0.757, 12.242], [7.485, 3.846, 7.474], [7.495, 6.058, 9.2], [7.238, 3.66, 5.861], [0.405, 1.994, 6.641], [0.4, 2.402, 10.486], [6.943, 5.099, 11.534], [1.698, 5.361, 7.628], [2.499, 7.282, 12.984], [2.68, 9.256, 8.008], [3.399, 4.015, 10.356], [3.051, 9.848, 11.118], [8.491, 1.331, 10.023], [7.784, 0.582, 7.487], [1.443, 4.853, 6.097], [3.001, 4.612, 5.586], [5.252, 3.57, 12.772], [8.394, 4.509, 5.082], [8.338, 4.94, 8.332], [3.43, 1.327, 7.281], [1.965, 6.646, 8.567], [0.536, 7.417, 8.624], [6.284, 9.43, 10.982], [4.382, 4.26, 7.885], [9.162, 4.025, 9.41], [0.031, 8.687, 7.753], [7.431, 8.528, 7.329], [2.514, 9.594, 9.602], [4.707, 9.925, 11.121], [3.443, 6.074, 12.28], [0.649, 3.451, 6.004], [0.347, 5.81, 5.294], [6.763, 9.63, 9.474], [4.195, 2.248, 6.194], [9.213, 5.822, 5.609], [9.158, 5.789, 7.236], [6.376, 3.483, 11.666], [9.852, 1.128, 5.761], [0.94, 6.945, 12.846], [0.738, 1.513, 11.823], [8.248, 0.815, 5.933], [3.086, 7.684, 7.948], [8.273, 8.459, 5.914], [10.147, 2.132, 8.036], [3.602, 5.57, 10.759], [4.418, 3.315, 9.264], [3.798, 1.894, 8.753], [8.227, 0.994, 12.461], [2.78, 8.626, 12.127], [4.964, 6.095, 10.082], [9.133, 1.061, 21.397], [5.209, 9.898, 22.098], [6.212, 7.925, 15.985], [3.935, 2.755, 23.295], [5.408, 6.218, 21.785], [10.105, 10.066, 19.36], [9.521, 7.948, 21.048], [3.244, 3.995, 19.195], [10.31, 3.421, 15.271], [9.578, 5.93, 19.66], [4.91, 0.426, 18.527], [2.828, 7.781, 23.042], [9.821, 7.657, 17.692], [1.041, 4.431, 21.602], [5.302, 2.685, 21.755], [7.762, 1.018, 22.933], [0.371, 6.427, 21.585], [4.755, 2.631, 19.767], [7.408, 3.239, 15.368], [8.393, 0.376, 18.841], [2.588, 4.434, 22.904], [3.389, 9.736, 23.49], [8.897, 3.79, 21.055], [7.159, 6.861, 20.726], [-0.03, 2.629, 21.862], [3.064, 0.91, 19.273], [6.008, 8.166, 22.587], [6.857, 6.006, 23.282], [3.795, 4.338, 21.259], [6.323, 4.404, 21.378], [1.672, 1.055, 17.826], [8.722, 9.539, 22.895], [1.134, 8.376, 22.132], [0.481, 5.978, 18.058], [6.379, 4.365, 18.172], [5.469, 9.654, 16.944], [8.211, 4.402, 19.153], [7.984, 7.64, 22.456], [9.544, 8.245, 14.859], [9.131, 2.688, 23.414], [7.694, 2.302, 19.015], [1.458, 2.764, 23.467], [1.559, 6.19, 23.346], [1.112, 0.772, 21.926], [4.024, 10.14, 15.827], [8.414, 7.842, 19.312], [7.623, 2.521, 12.118], [4.321, 5.857, 19.216], [10.22, 9.868, 21.333], [3.862, 7.808, 21.383], [2.544, 9.528, 19.521], [5.8, 2.376, 18.071], [6.146, 0.075, 23.673], [5.538, 6.24, 17.603], [4.855, 8.129, 18.232], [2.012, 2.58, 19.936], [9.671, 4.096, 17.862], [3.134, 7.669, 19.25], [0.594, 2.565, 17.148], [4.371, 5.568, 16.138], [7.895, 4.332, 22.78], [1.731, 1.994, 15.419], [6.426, 0.957, 21.368], [1.583, 6.439, 19.847], [0.652, 6.079, 15.868], [6.656, 2.771, 23.263], [9.287, 6.064, 22.792], [3.812, 0.959, 21.419], [4.013, 6.046, 23.304], [8.258, 7.751, 16.285], [2.688, 1.154, 23.066], [3.994, 2.991, 17.491], [2.265, 7.124, 17.48], [9.405, 1.282, 16.995], [2.56, 5.916, 15.77], [10.308, 6.685, 14.317], [7.919, 5.941, 15.568], [7.778, 9.361, 17.602], [6.475, 1.034, 16.585], [1.427, 9.456, 16.273], [5.729, 6.101, 14.01], [2.292, 4.415, 14.498], [10.598, 4.954, 11.409], [2.962, 7.341, 14.508], [8.713, 4.408, 14.988], [4.389, 2.174, 14.866], [8.064, 1.566, 15.686], [9.414, 5.276, 13.509], [7.61, 9.52, 20.132], [1.723, 4.304, 17.763]]}, "run_times": ["melt and quench of 2 cells with the learned potential PET-MAD, 64 runs (162 atoms): 2,363 to 5,085 s each on 4 vCPUs (AMD EPYC, Intel Xeon).", "r²SCAN relaxation, 128 runs (162 atoms): 105 to 721 s each on 16 vCPUs (AMD EPYC, Intel Xeon).", "HSE06 single point, 4 runs (162 atoms): 420 to 1,134 s each on 16 vCPUs (AMD EPYC, Intel Xeon)."]}